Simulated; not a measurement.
{"formula": "SnWO4", "space_group": "Pnna", "property": "thermal expansion", "method": {"name": "harmonic phonons by finite displacements in r²SCAN", "program": "Our DFT code for the forces and phonopy 4.13 for the interpolation, with our own scripts for the force constants and sums", "known_error": "In our tests of r²SCAN, 11 of 136 crystals with a measured structure had an imaginary mode, and in 7 crystals whose lowest mode was at 20i to 73i cm⁻¹, VASP's lay within 9 cm⁻¹ of it."}, "notes": ["The values leave out spin–orbit coupling.", "The remaining notes are on the crystal's structure and ground state.", "The gap in r²SCAN is typically 20 to 30% too narrow, by our tests."], "values": {"mean_linear_expansion_at_300_K_1e-6_per_K": null}, "structure": {"cell": {"a": 5.629, "b": 11.713, "c": 5.018}, "sites": [["Sn", "4c", 0.25, 0, 0.2132], ["W", "4d", 0.6616, 0.25, 0.25], ["O", "8e", 0.0965, 0.1049, 0.8988], ["O", "8e", 0.1311, 0.7036, 0.999]], "relaxed_in": "r²SCAN", "starting_structure": "a measured one from the Crystallography Open Database"}, "ground_state": {"method": "r²SCAN", "program": "our DFT code", "energy_above_hull_meV_per_atom": 2, "magnetic_order": "none"}, "notes_on_the_results": {"notes": ["No expansion was calculated, since the quasi-harmonic approximation needs every phonon to be real.", "There are imaginary modes at 1 of the 10 wavevectors that were calculated. The lowest calculated mode is 10i cm⁻¹ at Γ. It has 85% of its kinetic energy on Sn and 12% on O, and moves the atoms mostly along a. Sn moves furthest. So the crystal would probably distort at 0 K, unless zero-point motion prevents it. Heat can make such a structure stable, which harmonic phonons can't show."]}, "run_times": {"this_property": ["Our DFT code, r²SCAN single point (24 atoms, 64 k-points): 22 s on 4 vCPUs (AMD EPYC).", "Our DFT code, r²SCAN single point, 121 runs: from 12 s (24 atoms, 64 k-points) to 2.4 min (96 atoms, 16 k-points) on 16 vCPUs, summing to 83 min.", "Our DFT code, r²SCAN DFPT permittivity and Born charges with their ground state (24 atoms, 48 k-points, further k-points of its own for the field's response): 60 s on 16 vCPUs (AMD EPYC).", "phonopy, phonon spectrum and thermal properties from given force constants (24 atoms): 12 s on 4 vCPUs (Intel Xeon).", "phonopy, phonon density of states from given force constants (24 atoms): 2 s on 4 vCPUs (Intel Xeon).", "Together these used 22 vCPU-hours."]}}